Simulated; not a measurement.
{"formula": "Ce5AgSn3", "space_group": "P6_3/mcm", "property": "magnetic moments under pressure", "method": {"name": "r²SCAN, from cells of slightly less and more volume with the shape and atoms relaxed, at 0 K", "program": "dft", "known_error": "In our tests of r²SCAN on three strongly magnetic metals, the net moment's fall with pressure was within 12% of the measured one in two of them, but three times too small in YFe₂, and in 29 crystals whose d ln m/d ln V was 1 or more, another meta-GGA found no magnetic order in half, and typically differed by a factor of two in the rest."}, "notes": ["The values leave out spin–orbit coupling.", "The remaining notes are on the crystal's structure and ground state.", "r²SCAN leaves the 4f electron of trivalent Ce at the Fermi level, which can make an insulator a metal. A partly filled 4f shell has several states in r²SCAN, and a calculation can end in one that is up to 0.1 eV per atom above the lowest.", "r²SCAN can give a metal moments that are too large, or that the real one lacks, and can choose the wrong order."], "caution": "Some of these results are doubtful; see the notes after them.", "values": {"log_moment_slope_with_log_volume": 0.11, "hydrostatic_bulk_modulus_GPa": 50.2}, "structure": {"cell": {"a": 9.652, "c": 6.619}, "sites": [["Ce", "4d", "1/3", "2/3", 0], ["Ce", "6g", 0.2831, 0, 0.25], ["Ag", "2b", 0, 0, 0], ["Sn", "6g", 0.6283, 0, 0.25]], "relaxed_in": "r²SCAN", "starting_structure": "a calculated one from the Materials Project"}, "ground_state": {"method": "r²SCAN", "program": "dft", "energy_above_hull_meV_per_atom": 14, "magnetic_order": "ferromagnetic"}, "notes_on_the_results": {"notes": ["With 2% less and more volume (steps of 0.02 in ln V), and the shape and atoms relaxed, in the same magnetic order, the pressure changes by +1.05 and −0.96 GPa, which is a bulk modulus of 50.2 GPa. Each 1% of volume changes a by 0.29% and c by 0.43%.", "The integral of the spin density's size, which is 0.89 μB per atom, changes by −0.25% when squeezed and by +0.19% when stretched, so d ln m/d ln V is 0.11. The net moment changes by −0.004 and +0.003 μB per formula unit.", "Its elastic constants didn't settle whether the structure is mechanically stable, and these results are for it with its symmetry kept."]}, "run_times": {"this_property": ["r²SCAN relaxation in a fixed cell, 5 runs (18 atoms, 200 k-points, spin-polarised): from 3.9 min (1 step) to 7.8 min (3 steps) on 16 vCPUs (Intel Xeon), summing to 30 min."]}}